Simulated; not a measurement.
{"formula": "MgCO3", "space_group": "R-3c", "property": "spin–orbit splittings at the band edges", "method": {"name": "r²SCAN with spin–orbit coupling", "program": "dft", "known_error": "In our tests on 11 semiconductors with no atom heavier than tellurium, r²SCAN's split-off energies were typically 5% under the measured ones (in Carrier and Wei, arXiv:cond-mat/0403409), while its gaps are usually too narrow, and its spin splittings have had only one test against measurement (Sakano et al., arXiv:1205.3005)."}, "notes": ["The bands, and so the gap, were made self-consistent with spin–orbit coupling, with no atom moved.", "The crystal has an inversion, which with time reversal keeps every level twofold, so no band's spins are split.", "Coordinates of k are in the reciprocal axes of the conventional cell.", "The remaining notes are on the crystal's structure and ground state.", "The gap in r²SCAN is typically 20 to 30% too narrow, by our tests."], "caution": "The crystal's structure or ground state is in some doubt; see the notes after the results.", "structure": {"cell": {"a": 4.636, "c": 14.949}, "sites": [["Mg", "6b", 0, 0, 0], ["C", "6a", 0, 0, 0.25], ["O", "18e", 0.277, 0, 0.25]], "relaxed_in": "r²SCAN", "starting_structure": "a measured one from the Crystallography Open Database"}, "values": {"r²SCAN_gap_without_the_coupling_eV": 5.82, "r²SCAN_gap_with_the_coupling_eV": 5.82, "valence_top_at": "near k = (0.31, 0.31, 0)", "conduction_bottom_at": "near k = (0, 0, 1)", "valence_spin_splitting_meV": 0, "valence_spin_splitting_coefficient_α_eV_Å": 0, "conduction_spin_splitting_meV": 0, "conduction_spin_splitting_coefficient_α_eV_Å": 0}, "ground_state": {"method": "r²SCAN", "program": "dft", "energy_above_hull_meV_per_atom": 0, "magnetic_order": "none"}, "notes_on_the_results": {"notes": ["Without the coupling, neither edge is a threefold level that lies clear of the other bands, so no split-off energy is given.", "The remaining notes are on the crystal's structure and ground state.", "Learned potentials relaxed some other structures of this formula and put them higher, and DFT didn't calculate them, so one may still be lower."]}, "run_times": {"this_property": ["r²SCAN+SOC single point with band energies (10 atoms, 100 k-points, with a search for the band edges): 32 s on 16 vCPUs (Intel Xeon)."]}}